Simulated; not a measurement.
{"formula": "FeW(PO4)2", "space_group": "P2_1/m", "property": "altermagnetism and spin splitting", "method": {"name": "r²SCAN+U (U = 2.5 eV on Fe and 3 eV on W)", "program": "dft", "known_error": "Its classing of a given order agreed with a second analysis for all 137 antiferromagnets in our tests, so it is as sure as the calculated order and structure."}, "notes": ["These values belong to the calculated collinear order, which may well not be the real one, and another order would have others.", "The values leave out spin–orbit coupling.", "The remaining notes are on the crystal's structure and ground state.", "The gap in r²SCAN+U may be too narrow, but a U on Mo or W can also open a gap in a crystal that is really a metal.", "The magnetic orders were compared without spin–orbit coupling, which is strong on W, and can change which is lowest.", "r²SCAN+U can choose the wrong magnetic order, or give one to a crystal that really has none."], "caution": "The crystal's structure or ground state is in some doubt; see the notes after the results.", "values": {"is_altermagnet": false, "largest_spin_moment_within_a_sphere_μB": 3.37}, "structure": {"cell": {"a": 4.902, "b": 5.916, "c": 9.954, "beta": 92.96}, "sites": [["Fe", "2e", 0.0671, 0.25, 0.2253], ["W", "2e", 0.4234, 0.25, 0.7203], ["P", "2e", 0.6093, 0.25, 0.4151], ["P", "2e", 0.8638, 0.25, 0.9089], ["O", "2e", 0.1603, 0.25, 0.8732], ["O", "2e", 0.304, 0.25, 0.3924], ["O", "2e", 0.6943, 0.25, 0.5638], ["O", "2e", 0.8385, 0.25, 0.0582], ["O", "4f", 0.2562, 0.5441, 0.6583], ["O", "4f", 0.2992, 0.5519, 0.1642]], "relaxed_in": "r²SCAN+U (U = 2.5 eV on Fe and 3 eV on W)", "starting_structure": "a calculated one from the Materials Project"}, "ground_state": {"method": "r²SCAN+U", "program": "dft", "energy_above_hull_meV_per_atom": 54, "magnetic_order": "antiferromagnetic"}, "notes_on_the_results": {"notes": ["In the calculated order, spins are opposed in all of the Fe–W pairs at 3.87 Å and in all at 3.89 Å. The real crystal's pattern can be another.", "It isn't an altermagnet, since an inversion takes one spin's atoms to the other's, which makes the two spins' bands the same at every k-point. None of the orders that were searched is one.", "The remaining notes are on the crystal's structure and ground state.", "The lowest calculated mixture of competing phases rests on the fitted energy of W, with which that metal's compounds are usually off by 0.1 eV for each of its atoms, and seldom by over 0.3. Alloys and other metal-rich compounds of W are left out in r²SCAN+U, and one of them might lower the mixture."]}}